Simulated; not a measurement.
{"material": "amorphous Si₀.₇Y₀.₃O₁.₈₅ on InAlAs₂", "family": "amorphous insulators on silicon, germanium and other cubic channels", "design": {"channel": "InAlAs2", "host": "Si", "guest": "Y", "share": 0.3, "nitrogen": 0}, "what": "one periodic stack of amorphous Si₀.₇Y₀.₃O₁.₈₅ and InAlAs₂(001), with two interfaces", "formula": "Al24In24Y16As40O110Si37", "method": "A stack is periodic, with two abrupt interfaces on InAlAs₂(001), and has no native oxide, interlayer, hydrogen or fixed charge. Both of the channel's faces end in Al and In. The insulator has just enough extra anions to take the electrons of the faces' cut bonds. The channel is an unstrained, ordered cell of eight atoms, and not a random alloy. The insulator was melted and quenched between the faces by the learned potential PET-MAD, with every mass set to 25 u, under restraints that keep the channel whole, its back bonds free of anions, the anions apart and the film unpolarised. Then r²SCAN relaxed it for up to about eight steps at one k-point, with the channel's inner planes held, and lined up the two sides by the potentials at their atoms. The insulator's edges are medians over 6 cells of the glass alone, which PET-MAD quenched and r²SCAN relaxed. They are from PBE0 with 1/ε∞ of exact exchange, in one snapshot of PET-MAD's zero-point and 300 K vibrations. The channel's edges are HSE06's at r²SCAN's lattice, with the valence edge raised as spin–orbit coupling raises r²SCAN's. The code is our DFT code, but for the channel's lattice and spin–orbit shift and the glass's ε∞, which are VASP's.", "check_against_measurements": {"summary": "This method failed its check, against internal photoemission from one group on 12 channels and photoemission from seven groups on silicon. Between channels, a change in the insulator's conduction edge over the channel's valence edge was 0.68 eV off (root mean square), where 0.5 was allowed and predicting no change gives 0.70. A change of insulator was 0.69 eV off for electrons, against 0.64, and 0.87 for holes, against 0.92. Without silica, both were about twice as far off as predicting no change. Against internal photoemission, the conduction edges of insulators other than silica lay 0.5 eV too low on silicon, on average, and 0.5 eV too high on germanium. Barriers for holes were 0.7 eV too high on average, and Al₂O₃'s and HfO₂'s on silicon 0.9 to 2.3 eV too high. Nine of the alloy channels weren't compared, SiGe among them. The channel's gap, which the barrier for electrons subtracts, is unchecked, as are the density, the permittivity and the bonds.", "properties": {}}, "caveats": ["The potential feels no long-range field, and it sets where the ions near the interface end up, and so the interface's dipole. Melting eight pairs again in r²SCAN moved their mean barriers by up to 0.7 eV, and the standard errors leave that out.", "A stack has a gap if r²SCAN gives it over 0.3 eV at its one k-point. The others are averaged in, and the mean is unsound if they are the majority.", "By our own rule, a cell is partly crystallised if its cations' strongest Bragg peak is over half a perfect crystal's. Glassy ones have 0.15 to 0.4 of it, and some lie between.", "The hybrid's gaps of these glasses can miss those of real films by about 2 eV either way. Silica's is 9.9 eV against a measured 8.9 (Afanas'ev and Stesmans, 2000)."], "this_stack": {"electron_barrier_ev": 2.332, "hole_barrier_ev": 4.119, "r2scan_gap_at_one_k_point_ev": 1.888}, "mean_of_all_stacks": {"electron_barrier_ev": 2.525, "hole_barrier_ev": 3.926, "percent_with_a_gap": 100.0}, "partly_crystallised": false, "strongest_bragg_peak_of_the_cations": 0.173, "mean_atom_of_the_channel_faces": {"bonds_to_insulator_anions": 2.062, "bonds_to_insulator_cations": 0.062, "bonds_along_the_face": 0.0, "share_with_under_four_bonds": 0.125}, "largest_force_left_ev_angstrom": 0.108, "quench_ps": 13.8, "structure_from_learned_potential": {"lattice_angstrom": [[11.771, 0.0, 0.0], [0.0, 11.771, 0.0], [0.0, 0.0, 33.85]], "sites_fractional": [["Al", 0.9757, 0.9953, 0.4361], ["In", 0.2623, 0.2476, 0.449], ["Al", 0.9787, 0.4632, 0.4205], ["In", 0.2757, 0.7858, 0.436], ["Al", 0.5094, 0.9705, 0.438], ["In", 0.781, 0.2698, 0.4325], ["Al", 0.5324, 0.5374, 0.4308], ["In", 0.7791, 0.7405, 0.4368], ["As", 0.1315, 0.3557, 0.3924], ["As", 0.3906, 0.1211, 0.3981], ["As", 0.1148, 0.8834, 0.3929], ["As", 0.3841, 0.6348, 0.3914], ["As", 0.6195, 0.3793, 0.3927], ["As", 0.8866, 0.1248, 0.3873], ["As", 0.6361, 0.8702, 0.3911], ["As", 0.8989, 0.6258, 0.3868], ["Al", 0.0049, 0.2479, 0.3472], ["In", 0.2535, 0.0088, 0.3497], ["Al", 0.0105, 0.7581, 0.3468], ["In", 0.2495, 0.4996, 0.3491], ["Al", 0.4998, 0.2496, 0.3509], ["In", 0.7513, 0.0033, 0.3462], ["Al", 0.5062, 0.7556, 0.3482], ["In", 0.7503, 0.5003, 0.3468], ["As", 0.1142, 0.125, 0.3043], ["As", 0.3858, 0.375, 0.3043], ["As", 0.1142, 0.625, 0.3043], ["As", 0.3858, 0.875, 0.3043], ["As", 0.6142, 0.125, 0.3043], ["As", 0.8858, 0.375, 0.3043], ["As", 0.6142, 0.625, 0.3043], ["As", 0.8858, 0.875, 0.3043], ["Al", 0.0, 0.0, 0.2608], ["In", 0.25, 0.25, 0.2608], ["Al", 0.0, 0.5, 0.2608], ["In", 0.25, 0.75, 0.2608], ["Al", 0.5, 0.0, 0.2608], ["In", 0.75, 0.25, 0.2608], ["Al", 0.5, 0.5, 0.2608], ["In", 0.75, 0.75, 0.2608], ["As", 0.1142, 0.375, 0.2173], ["As", 0.3858, 0.125, 0.2173], ["As", 0.1142, 0.875, 0.2173], ["As", 0.3858, 0.625, 0.2173], ["As", 0.6142, 0.375, 0.2173], ["As", 0.8858, 0.125, 0.2173], ["As", 0.6142, 0.875, 0.2173], ["As", 0.8858, 0.625, 0.2173], ["Al", 0.0, 0.25, 0.1739], ["In", 0.25, 0.0, 0.1739], ["Al", 0.0, 0.75, 0.1739], ["In", 0.25, 0.5, 0.1739], ["Al", 0.5, 0.25, 0.1739], ["In", 0.75, 0.0, 0.1739], ["Al", 0.5, 0.75, 0.1739], ["In", 0.75, 0.5, 0.1739], ["As", 0.1142, 0.125, 0.1304], ["As", 0.3858, 0.375, 0.1304], ["As", 0.1142, 0.625, 0.1304], ["As", 0.3858, 0.875, 0.1304], ["As", 0.6142, 0.125, 0.1304], ["As", 0.8858, 0.375, 0.1304], ["As", 0.6142, 0.625, 0.1304], ["As", 0.8858, 0.875, 0.1304], ["Al", 0.9981, 0.9984, 0.0861], ["In", 0.2613, 0.2434, 0.0881], ["Al", 0.0052, 0.4971, 0.0873], ["In", 0.2468, 0.7539, 0.0865], ["Al", 0.4957, 0.0041, 0.0885], ["In", 0.7506, 0.2536, 0.086], ["Al", 0.5106, 0.4925, 0.087], ["In", 0.7592, 0.7462, 0.0853], ["As", 0.1237, 0.3672, 0.0458], ["As", 0.4028, 0.1312, 0.041], ["As", 0.1018, 0.8657, 0.0441], ["As", 0.3969, 0.6285, 0.0454], ["As", 0.6109, 0.3644, 0.0416], ["As", 0.8895, 0.1313, 0.0414], ["As", 0.6113, 0.8806, 0.0477], ["As", 0.906, 0.623, 0.0411], ["Al", 0.0285, 0.2386, 0.9962], ["In", 0.2301, 0.0195, 0.0152], ["Al", 0.0226, 0.7096, 0.9842], ["In", 0.2809, 0.4786, 0.0088], ["Al", 0.5086, 0.1946, 0.9747], ["In", 0.7255, 0.0223, 0.0054], ["Al", 0.5288, 0.74, 0.0032], ["In", 0.741, 0.5111, 0.0077], ["O", 0.2395, 0.8398, 0.5652], ["O", 0.5363, 0.753, 0.8806], ["O", 0.6825, 0.1137, 0.6134], ["Si", 0.8207, 0.2596, 0.6899], ["Si", 0.284, 0.5769, 0.7309], ["Y", 0.111, 0.2577, 0.7167], ["O", 0.3234, 0.1985, 0.6118], ["O", 0.8648, 0.9719, 0.6534], ["O", 0.2278, 0.13, 0.492], ["O", 0.116, 0.5414, 0.6238], ["Si", 0.122, 0.4148, 0.607], ["Si", 0.0559, 0.7001, 0.7299], ["O", 0.0002, 0.3584, 0.5945], ["Si", 0.0051, 0.2297, 0.5784], ["O", 0.5588, 0.0673, 0.4703], ["O", 0.791, 0.9426, 0.7293], ["Y", 0.792, 0.3598, 0.8601], ["O", 0.6074, 0.6611, 0.45], ["O", 0.3004, 0.4569, 0.7538], ["O", 0.4889, 0.7743, 0.9547], ["Si", 0.4384, 0.7215, 0.7772], ["O", 0.2429, 0.7257, 0.6327], ["O", 0.7757, 0.355, 0.722], ["Si", 0.4534, 0.4424, 0.8509], ["Si", 0.0329, 0.08, 0.778], ["Si", 0.8, 0.9804, 0.775], ["O", 0.4794, 0.336, 0.9657], ["O", 0.513, 0.2956, 0.5869], ["Si", 0.4074, 0.1187, 0.7723], ["O", 0.823, 0.8734, 0.8046], ["O", 0.948, 0.641, 0.7479], ["O", 0.5935, 0.242, 0.5172], ["Y", 0.6395, 0.8317, 0.8281], ["O", 0.0981, 0.9944, 0.5363], ["Si", 0.3471, 0.0238, 0.9266], ["O", 0.2875, 0.8998, 0.7177], ["Y", 0.1024, 0.4418, 0.9241], ["O", 0.3366, 0.2379, 0.7601], ["O", 0.5271, 0.6496, 0.8031], ["O", 0.0727, 0.4895, 0.8246], ["O", 0.8744, 0.224, 0.8977], ["O", 0.6819, 0.0388, 0.7911], ["O", 0.0379, 0.791, 0.5277], ["Si", 0.0753, 0.3595, 0.8052], ["Si", 0.761, 0.0015, 0.6853], ["O", 0.4789, 0.4767, 0.4725], ["O", 0.6516, 0.8276, 0.4998], ["O", 0.3162, 0.7526, 0.9049], ["O", 0.0408, 0.2086, 0.5336], ["Y", 0.9214, 0.5977, 0.8079], ["Si", 0.102, 0.1091, 0.5066], ["Si", 0.5485, 0.7485, 0.483], ["O", 0.4981, 0.1459, 0.8078], ["O", 0.1097, 0.834, 0.8991], ["O", 0.9006, 0.9425, 0.904], ["Y", 0.2143, 0.1425, 0.8409], ["Si", 0.9978, 0.2209, 0.8766], ["O", 0.8518, 0.6982, 0.4911], ["O", 0.9557, 0.253, 0.6909], ["Y", 0.2042, 0.62, 0.8351], ["O", 0.893, 0.5214, 0.8803], ["O", 0.4782, 0.5338, 0.9303], ["O", 0.2207, 0.3376, 0.8162], ["O", 0.5081, 0.8347, 0.7655], ["O", 0.9134, 0.8874, 0.4645], ["O", 0.07, 0.8355, 0.7365], ["Y", 0.7309, 0.0727, 0.9059], ["Y", 0.5514, 0.9871, 0.6079], ["O", 0.0378, 0.0897, 0.8694], ["Si", 0.6496, 0.1262, 0.4992], ["O", 0.2832, 0.4305, 0.9481], ["O", 0.0957, 0.1523, 0.605], ["O", 0.1769, 0.6454, 0.7507], ["O", 0.4416, 0.3707, 0.8096], ["O", 0.3655, 0.4972, 0.5384], ["O", 0.0929, 0.9835, 0.806], ["O", 0.0931, 0.1967, 0.7917], ["Y", 0.2205, 0.8761, 0.7756], ["O", 0.3484, 0.27, 0.5384], ["O", 0.8436, 0.8799, 0.5413], ["Si", 0.851, 0.8503, 0.9361], ["Si", 0.6353, 0.1604, 0.8098], ["O", 0.6756, 0.9497, 0.8692], ["Si", 0.2037, 0.1976, 0.6327], ["O", 0.7648, 0.1592, 0.4774], ["Si", 0.3266, 0.3555, 0.7848], ["O", 0.2507, 0.0592, 0.8944], ["O", 0.4313, 0.3578, 0.8883], ["O", 0.4949, 0.6647, 0.5157], ["O", 0.1703, 0.332, 0.6432], ["Si", 0.4179, 0.4131, 0.9332], ["O", 0.8875, 0.1618, 0.59], ["O", 0.644, 0.8574, 0.5785], ["O", 0.1033, 0.1182, 0.9802], ["O", 0.6411, 0.6522, 0.9909], ["O", 0.0683, 0.0718, 0.7327], ["O", 0.0505, 0.7331, 0.8231], ["O", 0.3654, 0.9112, 0.6314], ["O", 0.1539, 0.6117, 0.8965], ["Si", 0.1565, 0.8663, 0.528], ["Y", 0.9562, 0.9764, 0.5991], ["O", 0.3627, 0.5401, 0.8486], ["O", 0.4557, 0.0817, 0.5668], ["O", 0.6828, 0.0317, 0.5329], ["O", 0.2216, 0.849, 0.4878], ["O", 0.0046, 0.3463, 0.9637], ["O", 0.1257, 0.9145, 0.6249], ["O", 0.1633, 0.7132, 0.9658], ["O", 0.9769, 0.596, 0.95], ["Si", 0.4418, 0.8054, 0.9105], ["O", 0.8978, 0.0748, 0.7848], ["Si", 0.484, 0.5248, 0.5169], ["O", 0.3271, 0.7484, 0.8038], ["O", 0.0737, 0.6819, 0.6821], ["O", 0.6426, 0.1336, 0.9648], ["Si", 0.2517, 0.8533, 0.6129], ["O", 0.6826, 0.1957, 0.8534], ["O", 0.2585, 0.5575, 0.6846], ["O", 0.633, 0.955, 0.6733], ["O", 0.7836, 0.2964, 0.6457], ["O", 0.6739, 0.2651, 0.7819], ["O", 0.398, 0.6533, 0.7372], ["O", 0.7625, 0.1359, 0.6981], ["O", 0.82, 0.4247, 0.8], ["O", 0.4654, 0.072, 0.7336], ["O", 0.3108, 0.0418, 0.7944], ["O", 0.9709, 0.3006, 0.8365], ["Si", 0.185, 0.7304, 0.9187], ["Y", 0.1363, 0.9553, 0.6889], ["Si", 0.7609, 0.2202, 0.6068], ["Si", 0.9157, 0.8098, 0.5054], ["O", 0.0246, 0.0931, 0.4684], ["Si", 0.4118, 0.2064, 0.5745], ["O", 0.9527, 0.8323, 0.9672], ["O", 0.2004, 0.1316, 0.6737], ["O", 0.2667, 0.9546, 0.9578], ["Y", 0.9814, 0.886, 0.8463], ["Si", 0.6067, 0.3305, 0.5537], ["O", 0.5947, 0.4799, 0.8479], ["O", 0.641, 0.4884, 0.7685], ["Si", 0.6315, 0.5628, 0.809], ["Y", 0.6165, 0.6394, 0.9268], ["O", 0.7316, 0.3118, 0.5725], ["O", 0.1936, 0.4033, 0.5674], ["Y", 0.4686, 0.9155, 0.7065], ["O", 0.8829, 0.4004, 0.4491], ["O", 0.4591, 0.8384, 0.4612], ["O", 0.4378, 0.9411, 0.9048], ["O", 0.8172, 0.7225, 0.9159], ["Y", 0.0927, 0.9999, 0.9297], ["O", 0.2338, 0.3841, 0.4866], ["O", 0.1147, 0.2802, 0.8908], ["O", 0.7613, 0.5171, 0.9408], ["O", 0.7435, 0.9178, 0.9536], ["Si", 0.7313, 0.3812, 0.7658], ["Si", 0.1731, 0.6281, 0.6548], ["O", 0.588, 0.4615, 0.5398], ["Si", 0.8676, 0.5865, 0.9217], ["O", 0.0577, 0.383, 0.7592], ["Si", 0.7012, 0.8967, 0.5386], ["Si", 0.2827, 0.3884, 0.5306], ["O", 0.4112, 0.1292, 0.9443], ["O", 0.7335, 0.6459, 0.8225]]}, "structure_after_r2scan": {"lattice_angstrom": [[11.771, 0.0, 0.0], [0.0, 11.771, 0.0], [0.0, 0.0, 33.85]], "sites_fractional": [["Al", 0.9731, 0.9894, 0.4345], ["In", 0.249, 0.2521, 0.4487], ["Al", 0.9754, 0.463, 0.4221], ["In", 0.2695, 0.7826, 0.4362], ["Al", 0.5023, 0.9716, 0.4355], ["In", 0.7787, 0.2687, 0.435], ["Al", 0.5224, 0.5347, 0.4302], ["In", 0.769, 0.7365, 0.4366], ["As", 0.1258, 0.3562, 0.3917], ["As", 0.3842, 0.1239, 0.3983], ["As", 0.1128, 0.8801, 0.3924], ["As", 0.3785, 0.6349, 0.3906], ["As", 0.6166, 0.3768, 0.3942], ["As", 0.8806, 0.124, 0.3884], ["As", 0.6315, 0.8674, 0.3909], ["As", 0.8959, 0.6255, 0.3879], ["Al", 0.0001, 0.2449, 0.3471], ["In", 0.252, 0.0077, 0.3495], ["Al", 0.0074, 0.7553, 0.3466], ["In", 0.2476, 0.4979, 0.3484], ["Al", 0.4987, 0.2483, 0.3508], ["In", 0.7487, 0.0012, 0.3461], ["Al", 0.5036, 0.7533, 0.3477], ["In", 0.7479, 0.4977, 0.3476], ["As", 0.1142, 0.125, 0.3043], ["As", 0.3858, 0.375, 0.3043], ["As", 0.1142, 0.625, 0.3043], ["As", 0.3858, 0.875, 0.3043], ["As", 0.6142, 0.125, 0.3043], ["As", 0.8858, 0.375, 0.3043], ["As", 0.6142, 0.625, 0.3043], ["As", 0.8858, 0.875, 0.3043], ["Al", 0.0, 0.0, 0.2608], ["In", 0.25, 0.25, 0.2608], ["Al", 0.0, 0.5, 0.2608], ["In", 0.25, 0.75, 0.2608], ["Al", 0.5, 0.0, 0.2608], ["In", 0.75, 0.25, 0.2608], ["Al", 0.5, 0.5, 0.2608], ["In", 0.75, 0.75, 0.2608], ["As", 0.1142, 0.375, 0.2173], ["As", 0.3858, 0.125, 0.2173], ["As", 0.1142, 0.875, 0.2173], ["As", 0.3858, 0.625, 0.2173], ["As", 0.6142, 0.375, 0.2173], ["As", 0.8858, 0.125, 0.2173], ["As", 0.6142, 0.875, 0.2173], ["As", 0.8858, 0.625, 0.2173], ["Al", 0.0, 0.25, 0.1739], ["In", 0.25, 0.0, 0.1739], ["Al", 0.0, 0.75, 0.1739], ["In", 0.25, 0.5, 0.1739], ["Al", 0.5, 0.25, 0.1739], ["In", 0.75, 0.0, 0.1739], ["Al", 0.5, 0.75, 0.1739], ["In", 0.75, 0.5, 0.1739], ["As", 0.1142, 0.125, 0.1304], ["As", 0.3858, 0.375, 0.1304], ["As", 0.1142, 0.625, 0.1304], ["As", 0.3858, 0.875, 0.1304], ["As", 0.6142, 0.125, 0.1304], ["As", 0.8858, 0.375, 0.1304], ["As", 0.6142, 0.625, 0.1304], ["As", 0.8858, 0.875, 0.1304], ["Al", 0.9968, 0.9979, 0.086], ["In", 0.2572, 0.2482, 0.0871], ["Al", 0.0027, 0.4964, 0.0871], ["In", 0.2423, 0.7581, 0.0868], ["Al", 0.4937, 0.0044, 0.0882], ["In", 0.7452, 0.2575, 0.0857], ["Al", 0.5067, 0.4941, 0.0863], ["In", 0.7563, 0.7474, 0.0855], ["As", 0.1154, 0.367, 0.0436], ["As", 0.3942, 0.128, 0.0403], ["As", 0.0916, 0.8597, 0.0433], ["As", 0.3899, 0.6312, 0.045], ["As", 0.5982, 0.3604, 0.0404], ["As", 0.8814, 0.1279, 0.0415], ["As", 0.6044, 0.8758, 0.0472], ["As", 0.8948, 0.6167, 0.0406], ["Al", 0.0173, 0.2301, 0.9961], ["In", 0.2206, 0.0137, 0.0148], ["Al", 0.0011, 0.6917, 0.9821], ["In", 0.2627, 0.4936, 0.0071], ["Al", 0.4924, 0.1797, 0.9736], ["In", 0.7166, 0.0186, 0.0053], ["Al", 0.5196, 0.7389, 0.0014], ["In", 0.7271, 0.5069, 0.0062], ["O", 0.2237, 0.8404, 0.5658], ["O", 0.5128, 0.7385, 0.8783], ["O", 0.6599, 0.1085, 0.6118], ["Si", 0.794, 0.248, 0.6883], ["Si", 0.2468, 0.5669, 0.7295], ["Y", 0.0864, 0.2536, 0.7118], ["O", 0.2985, 0.1947, 0.6129], ["O", 0.841, 0.966, 0.6528], ["O", 0.2185, 0.1316, 0.491], ["O", 0.0731, 0.5344, 0.6258], ["Si", 0.0912, 0.4117, 0.6062], ["Si", 0.0225, 0.6963, 0.7299], ["O", 0.9742, 0.3516, 0.5909], ["Si", 0.981, 0.2236, 0.5745], ["O", 0.561, 0.0693, 0.4656], ["O", 0.7645, 0.9343, 0.7272], ["Y", 0.7627, 0.3484, 0.8606], ["O", 0.5967, 0.6588, 0.4499], ["O", 0.2582, 0.445, 0.7515], ["O", 0.4746, 0.7686, 0.9527], ["Si", 0.4029, 0.713, 0.7744], ["O", 0.2114, 0.7154, 0.63], ["O", 0.7517, 0.3446, 0.7203], ["Si", 0.4221, 0.436, 0.8479], ["Si", 0.0085, 0.073, 0.7811], ["Si", 0.7744, 0.9723, 0.773], ["O", 0.4617, 0.3181, 0.9614], ["O", 0.4887, 0.2926, 0.5869], ["Si", 0.3741, 0.1116, 0.7709], ["O", 0.7972, 0.866, 0.8027], ["O", 0.9151, 0.6312, 0.7456], ["O", 0.5645, 0.2382, 0.5167], ["Y", 0.6133, 0.8226, 0.8265], ["O", 0.0873, 0.9947, 0.5342], ["Si", 0.3266, 0.0067, 0.9264], ["O", 0.2464, 0.892, 0.7145], ["Y", 0.0865, 0.431, 0.9252], ["O", 0.3049, 0.2306, 0.7578], ["O", 0.4991, 0.645, 0.7985], ["O", 0.038, 0.4736, 0.82], ["O", 0.8457, 0.213, 0.8994], ["O", 0.6545, 0.0281, 0.7893], ["O", 0.0203, 0.7937, 0.5308], ["Si", 0.0418, 0.3385, 0.8056], ["Si", 0.7323, 0.9933, 0.6836], ["O", 0.4607, 0.4766, 0.4712], ["O", 0.638, 0.827, 0.4988], ["O", 0.2975, 0.73, 0.9065], ["O", 0.0243, 0.2066, 0.5305], ["Y", 0.8867, 0.582, 0.8057], ["Si", 0.0918, 0.1082, 0.5045], ["Si", 0.5358, 0.7478, 0.4816], ["O", 0.469, 0.1361, 0.8055], ["O", 0.0914, 0.8181, 0.8992], ["O", 0.8799, 0.9302, 0.9042], ["Y", 0.1945, 0.1446, 0.8464], ["Si", 0.9697, 0.2113, 0.8783], ["O", 0.8378, 0.6992, 0.4921], ["O", 0.9284, 0.2319, 0.6887], ["Y", 0.1683, 0.6042, 0.8306], ["O", 0.8596, 0.516, 0.8761], ["O", 0.4633, 0.5205, 0.9292], ["O", 0.192, 0.3306, 0.8156], ["O", 0.4634, 0.8288, 0.7607], ["O", 0.9082, 0.8861, 0.4646], ["O", 0.0349, 0.8305, 0.7395], ["Y", 0.7083, 0.0604, 0.9054], ["Y", 0.5295, 0.9822, 0.606], ["O", 0.0149, 0.0814, 0.8735], ["Si", 0.6358, 0.1298, 0.499], ["O", 0.2667, 0.4238, 0.948], ["O", 0.07, 0.1455, 0.6015], ["O", 0.141, 0.6355, 0.7498], ["O", 0.4101, 0.3632, 0.8067], ["O", 0.3442, 0.5002, 0.537], ["O", 0.0588, 0.968, 0.8073], ["O", 0.0621, 0.1833, 0.8022], ["Y", 0.1957, 0.8785, 0.7746], ["O", 0.3191, 0.2732, 0.5408], ["O", 0.8267, 0.8845, 0.5403], ["Si", 0.83, 0.8384, 0.9361], ["Si", 0.6065, 0.1505, 0.807], ["O", 0.6565, 0.9333, 0.8689], ["Si", 0.1744, 0.189, 0.6305], ["O", 0.756, 0.1735, 0.4839], ["Si", 0.2934, 0.3469, 0.783], ["O", 0.2263, 0.0506, 0.8974], ["O", 0.3997, 0.3517, 0.8856], ["O", 0.4782, 0.6649, 0.514], ["O", 0.1383, 0.3236, 0.6415], ["Si", 0.3987, 0.4022, 0.9317], ["O", 0.8632, 0.1559, 0.5863], ["O", 0.6275, 0.8556, 0.5773], ["O", 0.0918, 0.1096, 0.9796], ["O", 0.6301, 0.6497, 0.9885], ["O", 0.0609, 0.0726, 0.7374], ["O", 0.0116, 0.7127, 0.8242], ["O", 0.3423, 0.8992, 0.633], ["O", 0.1309, 0.5956, 0.8932], ["Si", 0.1419, 0.8648, 0.5281], ["Y", 0.9323, 0.9693, 0.5977], ["O", 0.3322, 0.5339, 0.8446], ["O", 0.4279, 0.0798, 0.567], ["O", 0.6596, 0.0315, 0.5326], ["O", 0.2049, 0.8394, 0.4881], ["O", 0.9856, 0.3331, 0.9626], ["O", 0.1007, 0.9083, 0.6249], ["O", 0.1425, 0.6857, 0.9643], ["O", 0.9538, 0.5814, 0.9469], ["Si", 0.4198, 0.7906, 0.9088], ["O", 0.8713, 0.0692, 0.7812], ["Si", 0.4634, 0.525, 0.5155], ["O", 0.2918, 0.7389, 0.8013], ["O", 0.0454, 0.6903, 0.6816], ["O", 0.6288, 0.1239, 0.9642], ["Si", 0.2266, 0.8466, 0.6137], ["O", 0.6562, 0.1848, 0.8503], ["O", 0.22, 0.55, 0.6833], ["O", 0.605, 0.9475, 0.671], ["O", 0.7615, 0.2885, 0.6438], ["O", 0.6394, 0.2519, 0.7769], ["O", 0.3628, 0.6379, 0.736], ["O", 0.7297, 0.1277, 0.6961], ["O", 0.7861, 0.4081, 0.7993], ["O", 0.4249, 0.0608, 0.7316], ["O", 0.2783, 0.0407, 0.7957], ["O", 0.9355, 0.2922, 0.839], ["Si", 0.1644, 0.711, 0.9171], ["Y", 0.0896, 0.9475, 0.6896], ["Si", 0.7384, 0.2145, 0.6044], ["Si", 0.9023, 0.8111, 0.5055], ["O", 0.0173, 0.0923, 0.4657], ["Si", 0.3855, 0.205, 0.575], ["O", 0.9341, 0.8171, 0.9661], ["O", 0.1648, 0.1195, 0.6707], ["O", 0.2504, 0.9375, 0.9585], ["Y", 0.9514, 0.8679, 0.8464], ["Si", 0.5807, 0.3274, 0.5529], ["O", 0.5618, 0.4732, 0.8446], ["O", 0.6125, 0.4777, 0.7658], ["Si", 0.5999, 0.5543, 0.8058], ["Y", 0.5978, 0.6309, 0.9252], ["O", 0.7063, 0.3074, 0.5711], ["O", 0.1705, 0.4151, 0.5683], ["Y", 0.4278, 0.9089, 0.701], ["O", 0.8797, 0.4004, 0.4507], ["O", 0.4488, 0.8403, 0.4598], ["O", 0.4073, 0.9242, 0.8999], ["O", 0.7958, 0.7129, 0.9144], ["Y", 0.071, 0.9837, 0.9311], ["O", 0.2084, 0.3857, 0.4875], ["O", 0.0892, 0.2754, 0.889], ["O", 0.7397, 0.5055, 0.9387], ["O", 0.7246, 0.9075, 0.9542], ["Si", 0.7011, 0.3685, 0.7637], ["Si", 0.1376, 0.6247, 0.654], ["O", 0.5639, 0.4589, 0.5395], ["Si", 0.8442, 0.5756, 0.9186], ["O", 0.0204, 0.3488, 0.759], ["Si", 0.6838, 0.8975, 0.5376], ["Si", 0.2579, 0.3931, 0.5313], ["O", 0.4024, 0.1053, 0.9431], ["O", 0.7023, 0.6368, 0.8193]]}, "definitions": "The barrier for holes is the channel's valence edge less the insulator's, and that for electrons is the insulator's conduction edge less the channel's. By our own rule, the glass's valence edge passes over one filled level for every 20 anions, which in oxides usually puts it 0.2 to 0.7 eV under the highest, and with nitrogen can put it further. Its conduction edge passes over up to as many empty levels that are spread over fewer than ten atoms.", "run_times": ["r²SCAN and HSE06 on the channel's crystal in our DFT code (8 atoms): 322 s on 16 vCPUs (Intel Xeon).", "melt, quench and vibrations of the glass with PET-MAD, 6 runs (114 atoms): 1,018 to 1,078 s each on 4 vCPUs (Intel Xeon).", "r²SCAN relaxation of the glass in our DFT code, 6 runs (114 atoms): 362 to 572 s each on 16 vCPUs (AMD EPYC, Intel Xeon).", "levels of the glass in our DFT code, once with HSE06 and twice with dielectric-dependent PBE0, 6 runs (114 atoms): 192 to 746 s each on 16 vCPUs (AMD EPYC, Intel Xeon).", "melt and quench of the insulator on the channel with PET-MAD, 10 runs (251 atoms): 737 to 5,309 s each on 16 vCPUs (AMD EPYC, Intel Xeon).", "r²SCAN relaxation of the stack in our DFT code, 10 runs (251 atoms): 177 to 470 s each on 16 vCPUs (AMD EPYC, Intel Xeon)."]}